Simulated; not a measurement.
{"material": "amorphous B₀.₆Hf₀.₄O₁.₀₃N₀.₄₄ on 4H-SiC", "family": "amorphous insulators on GaN and silicon carbide", "design": {"channel": "4H-SiC", "host": "B", "guest": "Hf", "share": 0.4, "nitrogen": 0.3}, "what": "one cell of amorphous B₀.₆Hf₀.₄O₁.₀₃N₀.₄₄", "formula": "Hf20B30N22O52", "method": "Quenched from the melt with the learned potential PET-MAD, which also gave the vibrations, and relaxed with its cell in r²SCAN (our DFT code). The gap with vibrations is from one snapshot, so its difference from the gap at rest is noisy. A gap is at Γ. It passes over one filled level for every 20 anions, and up to as many empty ones that are spread over fewer than ten atoms. The optical permittivity is from r²SCAN in VASP.", "check_against_measurements": {"summary": "Barriers for holes were compared with 18 photoemission values from three groups, mostly of simple oxides on GaN. A change of insulator within one group's values was 0.63 eV off, against 1.03 eV for predicting no change, but among the metal oxides alone it was hardly better than predicting no change. Barriers for electrons failed the same check (1.6 eV off, no better than no change), and oxynitrides, the interface's own dipole and the other properties are unchecked.", "properties": {"barrier for holes": {"bar": "missed, with an error in a change of 0.63 eV, where 0.5 was allowed and predicting no change gives 1.03", "least_change_taken_as_resolved": "0.65 eV"}}, "failed": {"barrier for electrons": "an error in a change of 1.63 eV, against a bar of 0.50 and 1.60 for predicting no change"}}, "known_limit": "Against 12 measured cases on GaN and SiC, ten of this method's conduction edges were within about 0.8 eV, as often high as low. MgO's was about 3 eV too low, and that of an oxide of Al and Ti 1.5 eV too high. So a change in the barrier for electrons between insulators was no better than predicting none.", "caveats": ["By our own rule, a cell is partly crystallised if its cations' strongest Bragg peak is over half a perfect crystal's. Glassy ones have 0.15 to 0.4 of it, and some lie between.", "The hybrid's gaps of these glasses can miss those of real films by about 2 eV either way. Silica's is 9.9 eV against a measured 8.9 (Afanas'ev and Stesmans, 2000), and MgO's barriers on GaN are 2.3 eV for holes and 0.1 for electrons, against a measured 1.2 and 2.8 (Supardan and colleagues, 2019)."], "quench_ps": 14.1, "partly_crystallised": false, "density_g_cm3": 5.36, "optical_permittivity_zz": 3.648, "gap_ev": {"r2scan": 4.138, "hse06": 4.959, "dielectric_dependent_pbe0": 5.928, "dielectric_dependent_pbe0_with_vibrations": 5.512}, "cations": {"B": {"anions_around": 2.967, "median_bond_angstrom": 1.407}, "Hf": {"anions_around": 6.0, "median_bond_angstrom": 2.121}}, "largest_force_left_ev_angstrom": 0.062, "structure_from_learned_potential": {"lattice_angstrom": [[11.585, 0.0, 0.0], [0.0, 11.585, 0.0], [0.0, 0.0, 11.585]], "sites_fractional": [["Hf", 0.4154, 0.4709, 0.8135], ["O", 0.4298, 0.3134, 0.5776], ["N", 0.7484, 0.179, 0.8044], ["O", 0.7263, 0.5519, 0.4648], ["N", 0.985, 0.4916, 0.91], ["O", 0.5561, 0.4393, 0.4771], ["O", 0.2274, 0.7332, 0.4734], ["Hf", 0.0679, 0.2537, 0.2749], ["N", 0.5207, 0.3871, 0.1128], ["O", 0.3603, 0.8494, 0.3275], ["O", 0.7007, 0.6263, 0.0964], ["N", 0.483, 0.7735, 0.1809], ["N", 0.8653, 0.3768, 0.7616], ["N", 0.6079, 0.8302, 0.9256], ["B", 0.4814, 0.4245, 0.5643], ["O", 0.9787, 0.9916, 0.6262], ["B", 0.5866, 0.9505, 0.9383], ["B", 0.3785, 0.8376, 0.2052], ["Hf", 0.8218, 0.2885, 0.3812], ["Hf", 0.066, 0.1412, 0.5681], ["O", 0.2826, 0.2878, 0.0244], ["Hf", 0.5694, 0.8432, 0.7577], ["Hf", 0.3455, 0.3823, 0.1733], ["B", 0.7585, 0.8672, 0.2552], ["Hf", 0.5397, 0.7629, 0.3468], ["Hf", 0.5438, 0.7052, 0.0328], ["B", 0.3488, 0.7714, 0.7168], ["O", 0.7228, 0.3987, 0.2757], ["N", 0.4547, 0.5146, 0.644], ["B", 0.845, 0.1556, 0.1371], ["B", 0.9774, 0.4479, 0.1965], ["B", 0.7939, 0.4878, 0.7737], ["O", 0.0752, 0.1009, 0.2085], ["O", 0.2192, 0.8612, 0.9176], ["Hf", 0.8399, 0.0332, 0.7211], ["Hf", 0.7585, 0.5735, 0.2576], ["B", 0.01, 0.5267, 0.379], ["N", 0.5067, 0.5439, 0.9496], ["O", 0.739, 0.8625, 0.7115], ["O", 0.8964, 0.1252, 0.0368], ["Hf", 0.923, 0.9639, 0.4536], ["N", 0.9767, 0.4182, 0.3235], ["B", 0.936, 0.7258, 0.4372], ["N", 0.1214, 0.5596, 0.4156], ["Hf", 0.1456, 0.8196, 0.0653], ["O", 0.059, 0.3795, 0.1358], ["B", 0.7845, 0.5004, 0.5575], ["N", 0.2804, 0.5207, 0.2689], ["O", 0.087, 0.654, 0.5983], ["N", 0.9029, 0.5334, 0.1539], ["Hf", 0.6236, 0.0635, 0.4811], ["B", 0.3269, 0.2018, 0.9611], ["O", 0.0162, 0.8031, 0.4024], ["B", 0.235, 0.1644, 0.7635], ["B", 0.525, 0.4626, 0.029], ["N", 0.6737, 0.1958, 0.3833], ["O", 0.5857, 0.585, 0.3241], ["O", 0.1761, 0.681, 0.1705], ["O", 0.7207, 0.7606, 0.2948], ["B", 0.1484, 0.6505, 0.4966], ["O", 0.4379, 0.3287, 0.3195], ["O", 0.1012, 0.9011, 0.2262], ["B", 0.8829, 0.3318, 0.6379], ["B", 0.0609, 0.9962, 0.1628], ["O", 0.251, 0.5118, 0.0714], ["O", 0.7115, 0.9068, 0.1523], ["O", 0.8332, 0.934, 0.3125], ["O", 0.4229, 0.1416, 0.4741], ["B", 0.9793, 0.7402, 0.8748], ["B", 0.4807, 0.6285, 0.6068], ["O", 0.2621, 0.1568, 0.8709], ["O", 0.1142, 0.9995, 0.4564], ["O", 0.2396, 0.7285, 0.712], ["O", 0.4962, 0.1558, 0.1694], ["O", 0.7749, 0.016, 0.5466], ["Hf", 0.5752, 0.1773, 0.8014], ["O", 0.3025, 0.8825, 0.1315], ["O", 0.9352, 0.1474, 0.4255], ["B", 0.6002, 0.5493, 0.4427], ["O", 0.0461, 0.3008, 0.8614], ["Hf", 0.1386, 0.4164, 0.9626], ["N", 0.0254, 0.9613, 0.0508], ["O", 0.2527, 0.4535, 0.84], ["Hf", 0.1869, 0.867, 0.3738], ["O", 0.9147, 0.0039, 0.8715], ["O", 0.4339, 0.1481, 0.9711], ["O", 0.4869, 0.3203, 0.8204], ["Hf", 0.3063, 0.2743, 0.4296], ["N", 0.5562, 0.1443, 0.6327], ["B", 0.5041, 0.1133, 0.0634], ["O", 0.539, 0.6483, 0.5036], ["N", 0.9136, 0.211, 0.6655], ["B", 0.837, 0.2475, 0.7633], ["N", 0.4561, 0.7288, 0.6745], ["O", 0.0224, 0.7146, 0.9809], ["B", 0.683, 0.0154, 0.1186], ["O", 0.578, 0.9121, 0.4196], ["O", 0.3743, 0.8677, 0.7887], ["N", 0.8374, 0.3875, 0.541], ["O", 0.7328, 0.1154, 0.1592], ["N", 0.7873, 0.5605, 0.6706], ["O", 0.5566, 0.0031, 0.8306], ["O", 0.7515, 0.514, 0.8774], ["O", 0.922, 0.6154, 0.39], ["B", 0.4694, 0.1986, 0.5666], ["B", 0.326, 0.8252, 0.8978], ["N", 0.592, 0.0288, 0.0339], ["B", 0.1219, 0.715, 0.696], ["B", 0.2305, 0.5794, 0.1716], ["O", 0.8875, 0.2313, 0.2164], ["B", 0.9475, 0.0284, 0.9835], ["O", 0.2425, 0.2697, 0.2609], ["N", 0.2138, 0.168, 0.6545], ["Hf", 0.86, 0.5907, 0.9926], ["O", 0.1329, 0.2452, 0.4436], ["O", 0.8639, 0.773, 0.5198], ["Hf", 0.8541, 0.727, 0.691], ["Hf", 0.5854, 0.2818, 0.2538], ["B", 0.9689, 0.3878, 0.8465], ["O", 0.8564, 0.7319, 0.8734], ["N", 0.0233, 0.7491, 0.761], ["B", 0.2322, 0.5064, 0.38], ["O", 0.2839, 0.4388, 0.4618], ["O", 0.3881, 0.7451, 0.9532]]}, "structure_after_r2scan": {"lattice_angstrom": [[11.377, 0.251, 0.089], [0.251, 11.474, -0.16], [0.089, -0.16, 11.955]], "sites_fractional": [["Hf", 0.424, 0.4852, 0.8178], ["O", 0.4238, 0.3204, 0.5797], ["N", 0.7581, 0.1772, 0.7841], ["O", 0.7238, 0.5325, 0.4841], ["N", 0.9889, 0.485, 0.9047], ["O", 0.5425, 0.4442, 0.4757], ["O", 0.2046, 0.7269, 0.4664], ["Hf", 0.0738, 0.2425, 0.2737], ["N", 0.5165, 0.4027, 0.1203], ["O", 0.3609, 0.8252, 0.348], ["O", 0.6998, 0.6286, 0.0913], ["N", 0.4846, 0.7794, 0.1901], ["N", 0.8819, 0.3689, 0.7575], ["N", 0.6138, 0.8296, 0.925], ["B", 0.4748, 0.4312, 0.567], ["O", 0.9879, 0.9765, 0.6076], ["B", 0.5966, 0.9524, 0.9356], ["B", 0.374, 0.8273, 0.2285], ["Hf", 0.8223, 0.2946, 0.3816], ["Hf", 0.0831, 0.1225, 0.5534], ["O", 0.2863, 0.2888, 0.0205], ["Hf", 0.5904, 0.8433, 0.7605], ["Hf", 0.3397, 0.3781, 0.1748], ["B", 0.7502, 0.8744, 0.2556], ["Hf", 0.54, 0.7649, 0.3569], ["Hf", 0.5418, 0.7167, 0.0368], ["B", 0.3541, 0.7806, 0.73], ["O", 0.7239, 0.3991, 0.269], ["N", 0.4553, 0.5231, 0.6493], ["B", 0.8402, 0.1605, 0.1344], ["B", 0.9779, 0.4362, 0.1891], ["B", 0.805, 0.4806, 0.7735], ["O", 0.0817, 0.0926, 0.1981], ["O", 0.2137, 0.8838, 0.9445], ["Hf", 0.8544, 0.0221, 0.7138], ["Hf", 0.7562, 0.5739, 0.2414], ["B", 0.9934, 0.5225, 0.3741], ["N", 0.5049, 0.5544, 0.9578], ["O", 0.7609, 0.8588, 0.7132], ["O", 0.8827, 0.1328, 0.0294], ["Hf", 0.9196, 0.9711, 0.4417], ["N", 0.976, 0.4132, 0.3134], ["B", 0.9105, 0.7195, 0.4266], ["N", 0.0955, 0.5552, 0.4303], ["Hf", 0.1285, 0.8159, 0.0712], ["O", 0.064, 0.3639, 0.1319], ["B", 0.7927, 0.4912, 0.5677], ["N", 0.2553, 0.5108, 0.2787], ["O", 0.0743, 0.6711, 0.6092], ["N", 0.903, 0.5218, 0.142], ["Hf", 0.6259, 0.0693, 0.4766], ["B", 0.3392, 0.214, 0.9461], ["O", 0.9878, 0.7984, 0.3928], ["B", 0.2472, 0.1674, 0.749], ["B", 0.5178, 0.4751, 0.0372], ["N", 0.6733, 0.2043, 0.3819], ["O", 0.5969, 0.5888, 0.3382], ["O", 0.1561, 0.6865, 0.1983], ["O", 0.7228, 0.7641, 0.2876], ["B", 0.1252, 0.6535, 0.5015], ["O", 0.4393, 0.3314, 0.3141], ["O", 0.0527, 0.8931, 0.2209], ["B", 0.9059, 0.3235, 0.6356], ["B", 0.0392, 0.9935, 0.1582], ["O", 0.2359, 0.5192, 0.086], ["O", 0.7163, 0.9101, 0.1498], ["O", 0.8007, 0.9512, 0.3244], ["O", 0.4353, 0.1474, 0.4717], ["B", 0.9807, 0.7368, 0.8807], ["B", 0.4848, 0.636, 0.6149], ["O", 0.2869, 0.1807, 0.8484], ["O", 0.1137, 0.9834, 0.4315], ["O", 0.2477, 0.7346, 0.7055], ["O", 0.4885, 0.1728, 0.1519], ["O", 0.7771, 0.0219, 0.5491], ["Hf", 0.5834, 0.1817, 0.7932], ["O", 0.2724, 0.8707, 0.1824], ["O", 0.9395, 0.1493, 0.4161], ["B", 0.6019, 0.5489, 0.4528], ["O", 0.0695, 0.2958, 0.8568], ["Hf", 0.1432, 0.4172, 0.9673], ["N", 0.0071, 0.9607, 0.0482], ["O", 0.2624, 0.4641, 0.8553], ["Hf", 0.1731, 0.8391, 0.343], ["O", 0.9199, 0.0088, 0.8658], ["O", 0.4499, 0.1598, 0.9552], ["O", 0.5014, 0.3336, 0.8168], ["Hf", 0.3142, 0.2761, 0.4225], ["N", 0.556, 0.1467, 0.6321], ["B", 0.5099, 0.1249, 0.0512], ["O", 0.5402, 0.6543, 0.513], ["N", 0.9371, 0.2016, 0.6591], ["B", 0.8528, 0.2402, 0.7506], ["N", 0.4658, 0.7364, 0.6887], ["O", 0.0206, 0.7089, 0.9857], ["B", 0.6831, 0.0187, 0.1166], ["O", 0.5765, 0.915, 0.4258], ["O", 0.3671, 0.8738, 0.8064], ["N", 0.8569, 0.3802, 0.5439], ["O", 0.7252, 0.1231, 0.1596], ["N", 0.8011, 0.5553, 0.6773], ["O", 0.5757, 0.0051, 0.8295], ["O", 0.7538, 0.5042, 0.8737], ["O", 0.9004, 0.6117, 0.3668], ["B", 0.4704, 0.205, 0.5686], ["B", 0.3204, 0.8418, 0.9132], ["N", 0.5971, 0.0313, 0.0307], ["B", 0.1281, 0.7272, 0.7039], ["B", 0.2103, 0.5786, 0.1896], ["O", 0.888, 0.2262, 0.2155], ["B", 0.9401, 0.0333, 0.9767], ["O", 0.2494, 0.2584, 0.258], ["N", 0.225, 0.1474, 0.6449], ["Hf", 0.8577, 0.5831, 0.9861], ["O", 0.1433, 0.2314, 0.4368], ["O", 0.8498, 0.7453, 0.5225], ["Hf", 0.8818, 0.7156, 0.6852], ["Hf", 0.5925, 0.2823, 0.2469], ["B", 0.9847, 0.3792, 0.8405], ["O", 0.8604, 0.7183, 0.8687], ["N", 0.036, 0.7596, 0.7787], ["B", 0.212, 0.5024, 0.3899], ["O", 0.2715, 0.4382, 0.4662], ["O", 0.3832, 0.7634, 0.9717]]}, "run_times": ["r²SCAN and HSE06 on the channel's crystal in our DFT code (8 atoms): 8 s on 16 vCPUs (Intel Xeon).", "melt, quench and vibrations of the glass with PET-MAD, 6 runs (124 atoms): 1,481 to 2,968 s each on 4 vCPUs (AMD EPYC, Intel Xeon).", "r²SCAN relaxation of the glass in our DFT code, 6 runs (124 atoms): 357 to 1,011 s each on 16 vCPUs (Intel Xeon).", "levels of the glass in our DFT code, once with HSE06 and twice with dielectric-dependent PBE0, 6 runs (124 atoms): 617 to 1,499 s each on 16 vCPUs (Intel Xeon).", "melt and quench of the insulator on the channel with PET-MAD, 10 runs (290 atoms): 651 to 3,764 s each on 16 vCPUs (AMD EPYC, Intel Xeon).", "r²SCAN relaxation of the stack in our DFT code, 10 runs (386 atoms): 271 to 754 s each on 16 vCPUs (Intel Xeon)."]}